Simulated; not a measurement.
{"property": "capture of carriers at a defect's level", "host": "zinc-blende ZnSe", "formula": "ZnSe", "space_group": "F-43m", "defect": "Pb on a site of Zn", "symbol": "Pb_Zn", "level": "(+2/+1)", "series": ["Capture at the levels of Pb_Zn in zinc-blende ZnSe", "Capture at the (+2/+1) level of Pb_Zn in zinc-blende ZnSe, alone and with a neighbouring defect", "Capture at the (+2/+1) level of defects on a site of Zn in zinc-blende ZnSe", "Capture at the (+2/+1) level of Pb on a cation's site, in several hosts"], "method": "Every value is calculated by DFT, and not measured, in our plane-wave PAW DFT code. Each is under its method's name: the screened hybrid HSE06; DD-r²SCAN, which is r²SCAN with a share of 1/ε∞ = 0.156 of unscreened exact exchange; the middle-range hybrid HISS; or plain r²SCAN, whose gap is too narrow. The cell has 216 sites, on r²SCAN's lattice, with one mean-value k-point and smooth cutoffs centred on 300 eV (HSE06 and HISS) and 360 eV (DD-r²SCAN and r²SCAN). The defect's runs and the band edges take large frozen cores for Se. Each charge's start came from a search of many sites, shapes and spins in r²SCAN and HSE06. HSE06 relaxed those starts. To find two states that a downhill path joins, one charge's structure is then given the other charge and relaxed. Each method relaxed both states at those spins, and followed each along the line through the minima, with closed shells kept unpolarised. Lower electronic states were searched for at both minima's structures, and not at the other points. The points take a looser SCF tolerance than the default, which moved a test's energy by under 0.2 meV. Where the carrier leaves its orbital on the defect, the difference of the two curves is extended as a straight line. Levels have Kumagai and Oba's correction (Phys. Rev. B 89, 195205), and count from that method's own band edges. The ions beyond the cell are added, as a second vibration that a point charge displaces, to the relaxation energies, Huang–Rhys factors, light, barriers and cross-sections. Cross-sections follow Alkauskas, Yan and Van de Walle (Phys. Rev. B 90, 075202), on each method's anharmonic curves. All take HSE06's electron–phonon coupling with the bands within 26 meV of the edge, uncorrected for the cell's charge, and a point charge's Sommerfeld factor at HSE06's harmonic mean mass. That analysis is by our own code. There is no spin–orbit coupling, dispersion term, vibrational entropy or narrowing of the gap by vibrations.", "lab_check": {"result": "This kind missed most of the marks that were set before it was compared with measurements. Only its levels passed. The figures are HSE06's, mostly for Si, Ge and GaN, and no gate oxide or silicon nitride was checked.", "levels": "Passed in HSE06 and DD-r²SCAN, and missed in the other two. 55 of 57 were found, and missed by 0.13 eV on average (10% of the gap), and by up to 0.67. DD-r²SCAN's missed by 0.13, HISS's by 0.18 and r²SCAN's by 0.28. Differences within a host missed by 0.14 eV, which is 90% of their mean size, though those over 0.2 eV had the right sign in 93% of pairs. The only three in oxides (Ga₂O₃ and ZnO) were all about 0.4 eV too shallow (34 to 71% of their depth). HSE06's gaps of GaN and AlN are 8% too narrow, and the other hybrids' 5 to 16% too wide. Oxides' gaps may be further off.", "relaxation_energies": "Missed. 20 were too large by 0.17 eV on average (53% of the measured mean), as an offset and not a factor, and the other hybrids' were larger still. In GaN about 0.07 eV of that comes from how the measured ones are defined. Changes within a host were good to 28%, and those over 0.1 eV had the right sign in 96% of pairs. Ten phonon energies were 37% too low, largely as they leave out the ions beyond the cell.", "light": "Missed. All 16 energies were too low, by 0.45 eV on average (17%; DD-r²SCAN's missed by 12% and HISS's by 11%) and by up to 1.3 in ZnO, though changes over 0.2 eV within a host all had the right sign. Ten widths in GaN were within 11% on average, but their order was unreliable.", "cross_sections": "Missed badly. 30 of 44 got a value. The 16 that release under three times their relaxation energy were off by a median factor of 10, and by up to 10⁵. The other 14 were off by a median factor of about 6,000, and by up to 10¹⁰ or more, nearly all too low, as were all 7 at attractive centres.", "barriers": "Missed. The cross-sections' own had a value for only 11, which missed by 0.02 eV on average, or as much as their size. Of the 16 classical barriers on the curves, 8 were under 0.1 eV, and the rest were 0.12 to 2.3 eV. So a high barrier or a small cross-section here doesn't show that the real capture is slow."}, "known_error": "A random sample, of 69 levels of 25 defects, was repeated in HSE06 in a cell about twice as large, at one k-point. In gaps over 2 eV the levels moved by 0.3% of the gap on average, the relaxation energies by 1.5% of their mean and the barriers by 5% of theirs. In narrower gaps those were 1.3%, 7% and 27%, the last mostly in a few cases. Cross-sections typically moved under twofold, but at worst by over 10⁵ (in Ge). By the later, fuller set of those repeats, about one in nine distances between the minima, and one in seven Huang–Rhys factors, moved by 10% or more. Searching 26 crossings in all coordinates changed their barriers by about 20% of their mean, and lowered 5 by over 0.1 eV. In a small cell, VASP's HSE06 repeated 172 sums of the two relaxation energies to 0.3% of their mean in the wider gaps, and to 0.5% in the narrower. In one more it ended in another electronic state, and was 55% higher. A barrier that rests on an extended curve is rough. Searching 47 defects again, with three times the random moves, found a state that was over 0.1 eV lower at 5 of their 154 stable charges (3%), all in oxides.", "definitions": "Q is the mass-weighted distance along the straight line from the higher charge's minimum (x = 0) to the lower's (x = 1). A charge's relaxation energy is its energy at the other's structure above its own minimum. Its phonon energy is from the cell's curvature along Q about that minimum, and its Huang–Rhys factor counts the phonons in its relaxation. A barrier on the curves is the least classical energy at which the two states meet, with the carrier at its band's edge. Tunnelling or a crossing off the line can make a real activation energy far lower, and a repulsive centre's field adds to it. Marcus's is (released − λ)²/4λ, for the mean relaxation energy λ, where the two are within twofold. A capture is inverted if it releases more than the final charge's relaxation energy. Light's energies are vertical ones, between the level and that band's edge. They're given where they lie in the gap and both charges keep the carrier on the defect, and don't show that it glows. A width is at half height, for a Gaussian. It takes one vibration along the line for all those in the cell, and so is narrower than they would give wherever soft and stiff ones both take part. A cross-section is for direct capture by many phonons alone, into one final structure, and is the coefficient over √(3kT/m), with the density-of-states mass. It leaves out capture through excited or hydrogen-like states, other vibrations, Auger capture and light, so a real one can be far larger. The carrier is taken to be in its band, though many oxides trap holes by themselves. A host's atom between the sites, with an empty site beside it, has sometimes just swung aside by about 1 Å, with its bonds whole. A small v is a vacancy.", "band_gap_eV": {"HSE06": 2.42, "DD-r²SCAN": 2.81, "HISS": 2.86, "r²SCAN": 1.87}, "level_above_valence_band_eV": {"HSE06": 0.44, "DD-r²SCAN": 0.52, "HISS": 0.66, "r²SCAN": 0.03}, "distance_between_the_minima_u½Å": {"HSE06": 2.63, "DD-r²SCAN": 2.67, "HISS": 2.77, "r²SCAN": 2.39}, "longest_move_of_an_atom_Å": {"HSE06": 0.12, "DD-r²SCAN": 0.12, "HISS": 0.12, "r²SCAN": 0.1}, "part_of_each_relaxation_energy_from_ions_beyond_the_cell_eV": 0.06, "states": [{"charge": 2, "net_spin_μB": 0, "structure_in_HSE06": "One Pb lies on a 4-fold site of Zn, with 4 Se at 2.63 Å.", "relaxation_energy_eV": {"HSE06": 0.36, "DD-r²SCAN": 0.37, "HISS": 0.43, "r²SCAN": 0.27}, "phonon_energy_meV": {"HSE06": 20, "DD-r²SCAN": 20, "HISS": 21, "r²SCAN": 19}, "Huang_Rhys_factor": {"HSE06": 17.0, "DD-r²SCAN": 17.0, "HISS": 19.0, "r²SCAN": 14.0}}, {"charge": 1, "net_spin_μB": 1, "structure_in_HSE06": "One Pb lies on a 4-fold site of Zn, with 4 Se at 2.75 Å.", "relaxation_energy_eV": {"HSE06": 0.42, "DD-r²SCAN": 0.43, "HISS": 0.49, "r²SCAN": 0.34}, "phonon_energy_meV": {"HSE06": 20, "DD-r²SCAN": 20, "HISS": 21, "r²SCAN": 20}, "Huang_Rhys_factor": {"HSE06": 20.0, "DD-r²SCAN": 20.0, "HISS": 22.0, "r²SCAN": 16.0}}], "electron_capture": {"reaction": "Pb_Zn(+2) + e⁻ → Pb_Zn(+1)", "centre": "attractive", "energy_released_eV": {"HSE06": 1.99, "DD-r²SCAN": 2.29, "HISS": 2.2, "r²SCAN": 1.84}, "barrier_rests_on_an_extended_curve_in": "HSE06, HISS and r²SCAN", "Marcus's_barrier_eV": {"HSE06": 1.62, "DD-r²SCAN": 2.24, "HISS": 1.65, "r²SCAN": 1.93}, "emitted_light_eV": {"HSE06": 1.56, "DD-r²SCAN": 1.86, "HISS": 1.71, "r²SCAN": 1.51}, "its_width_at_0_K_eV": {"HSE06": 0.24, "DD-r²SCAN": 0.24, "HISS": 0.26, "r²SCAN": 0.21}, "absorbed_light_that_frees_the_carrier_eV": {"HSE06": 2.35, "DD-r²SCAN": 2.66, "HISS": 2.63}, "doubts_on_the_cross_section": "In HSE06 the capture releases over three times its relaxation energy, where one vibration gives far too little, and other routes usually take over. An attractive centre often captures much faster through its hydrogen-like states.", "direct_multiphonon_cross_section_at_300_K_cm²": {"HSE06": "under 1e-24", "DD-r²SCAN": "under 1e-24", "HISS": "under 1e-24", "r²SCAN": "under 1e-24"}, "in_HSE06": {"coupling_eV_per_u½Å": 0.031, "coupling_taken_at": "Pb_Zn(+1)", "Sommerfeld_factor_at_300_K": 12.0}}, "hole_capture": {"reaction": "Pb_Zn(+1) + h⁺ → Pb_Zn(+2)", "centre": "repulsive", "energy_released_eV": {"HSE06": 0.44, "DD-r²SCAN": 0.52, "HISS": 0.66, "r²SCAN": 0.03}, "barrier_on_the_curves_eV": {"HSE06": 0.0, "DD-r²SCAN": 0.02, "HISS": 0.04, "r²SCAN": 0.06}, "Marcus's_barrier_eV": {"HSE06": 0.0, "DD-r²SCAN": 0.01, "HISS": 0.02, "r²SCAN": 0.06}, "emitted_light_eV": {"HSE06": 0.07, "DD-r²SCAN": 0.15, "HISS": 0.23}, "absorbed_light_that_frees_the_carrier_eV": {"HSE06": 0.86, "DD-r²SCAN": 0.95, "HISS": 1.15, "r²SCAN": 0.37}, "doubts_on_the_cross_section": "The coupling along the line is very weak, as it is where symmetry forbids it, so other vibrations, or a band just past the edge, may carry the capture.", "direct_multiphonon_cross_section_at_300_K_cm²": {"HSE06": 1.4e-20, "DD-r²SCAN": 1e-20, "HISS": 5.5e-21, "r²SCAN": 4e-22}, "its_range_among_the_hybrids_in_decades": 0.4, "in_HSE06": {"coupling_eV_per_u½Å": 0.0001, "coupling_taken_at": "Pb_Zn(+2)", "Sommerfeld_factor_at_300_K": 0.015, "coefficient_at_300_K_cm³_per_s": 1.7e-13, "cross_section_cm²": {"150 K": 4.6e-21, "450 K": 2e-20}, "its_activation_energy_near_300_K_eV": 0.03}}, "agreement_between_methods": {"the_level_lies": {"in the gap's lower half": "HSE06, DD-r²SCAN, HISS and r²SCAN"}, "the_lower_barrier_on_the_curves_is": {"the hole's": "HSE06, DD-r²SCAN, HISS and r²SCAN"}, "the_electron's_capture_is": {"inverted": "HSE06, DD-r²SCAN, HISS and r²SCAN"}, "the_hole's_capture_is": {"inverted": "HSE06, DD-r²SCAN and HISS", "not inverted": "r²SCAN"}, "range_of_λ_among_the_hybrids_as_percent_of_its_mean": 16}, "atoms_in_HSE06": {"orbital_that_takes_the_carrier": "By Löwdin's projections at x = 0.5 and one k-point, which can make like atoms differ, it has 22% on Pb1 (mostly s), 16% on Se4 (mostly p), 16% on Se2 (mostly p), 16% on Se3 (mostly p) and 16% on Se1 (mostly p), and 3% on the half of the atoms that is furthest from the defect.", "bonds_and_near_distances_that_change_most_Å_from_+2_to_+1": ["Se2–Pb1 2.632 → 2.748", "Se4–Pb1 2.633 → 2.748", "Se3–Pb1 2.632 → 2.747", "Se1–Pb1 2.632 → 2.747", "Zn2–Se2 2.542 → 2.479", "Zn1–Se2 2.542 → 2.479"], "columns": "atom | place at x = 0, in Å from the defect's middle | move to x = 1, in Å | moments at x = 0 and 1, in μB | Bader charges likewise", "nearest_atoms": ["Pb1 | 0.00 0.00 0.00 | 0.00 0.00 0.00 | 0.00 0.12 | 1.02 0.96", "Se1 | 1.52 1.52 1.51 | 0.07 0.07 0.07 | 0.00 0.17 | -0.69 -0.78", "Se2 | -1.51 1.52 -1.52 | -0.07 0.07 -0.07 | 0.00 0.17 | -0.69 -0.78", "Se3 | 1.52 -1.51 -1.52 | 0.07 -0.07 -0.07 | 0.00 0.17 | -0.69 -0.78", "Se4 | -1.52 -1.52 1.52 | -0.07 -0.07 0.07 | 0.00 0.18 | -0.69 -0.78", "Zn1 | -2.92 2.92 0.07 | 0.01 -0.01 -0.04 | 0.00 0.00 | 0.85 0.85", "Zn2 | -2.92 -0.07 -2.92 | 0.01 0.04 0.01 | 0.00 0.00 | 0.85 0.85"]}, "curves_in_HSE06": {"columns": "x | Q in u½Å | the cell's energy in eV above its own minimum, of Pb_Zn(+2) | of Pb_Zn(+1). Brackets mark a point that the curve leaves out, as one charge's electrons are changing their state there or before it, and a dash one that wasn't obtained.", "points": ["-2.43 | -6.41 | 2.634 | –", "-1.86 | -4.89 | 1.429 | (3.269)", "-1.27 | -3.36 | 0.627 | 2.024", "-0.66 | -1.74 | 0.156 | 1.036", "0.00 | 0.00 | 0.000 | 0.360", "0.25 | 0.66 | 0.020 | 0.199", "0.50 | 1.32 | 0.079 | 0.087", "0.75 | 1.98 | 0.174 | 0.021", "1.00 | 2.63 | 0.302 | 0.000", "1.64 | 4.31 | 0.760 | 0.131", "2.37 | 6.23 | (1.481) | 0.584", "3.15 | 8.29 | (2.340) | 1.383", "4.00 | 10.53 | – | 2.548"]}, "host_crystal": {"primitive_cell_Å": ["2.8333 -2.8333 0.0000", "-2.8333 0.0000 -2.8333", "2.8333 2.8333 0.0000"], "supercell_matrix": [[-3, 0, 3], [-3, 0, -3], [-3, -6, -3]], "nearest_image_Å": 17, "means_over_directions_in_r²SCAN": {"optical_permittivity": 6.41, "static_permittivity": 9.46, "mean_longitudinal_optical_phonon_meV": 31}, "masses_of_one_band_and_valley_in_HSE06": {"electron": {"density_of_states": 0.13, "harmonic_mean": 0.13}, "hole": {"density_of_states": 0.92, "harmonic_mean": 0.28}}}, "run_times": ["HSE06 relaxation and search for lower electronic states in our DFT code, 3 runs (216 atoms): 25 to 32 s each on one H100.", "HSE06 in our DFT code: both charges' relaxations, the points of both curves, and the searches for lower electronic states (216 atoms): 224 s on one H100.", "HSE06 relaxation of the perfect supercell, and band edges in the primitive cell, in our DFT code (216 atoms): 13 s on one H100.", "HSE06 electron–phonon couplings with the band edges in our DFT code (216 atoms): 193 s on one H100.", "DD-r²SCAN in our DFT code: both charges' relaxations, the points of both curves, and the searches for lower electronic states (216 atoms): 355 s on one H100.", "DD-r²SCAN relaxation of the perfect supercell, and band edges in the primitive cell, in our DFT code (216 atoms): 15 s on one H100.", "HISS in our DFT code: both charges' relaxations, the points of both curves, and the searches for lower electronic states (216 atoms): 277 s on one H100.", "HISS relaxation of the perfect supercell, and band edges in the primitive cell, in our DFT code (216 atoms): 26 s on one H100.", "r²SCAN in our DFT code: both charges' relaxations, the points of both curves, and the searches for lower electronic states (216 atoms): 1,830 s on 32 vCPUs (AMD EPYC 9755).", "r²SCAN relaxation of the perfect supercell, and band edges in the primitive cell, in our DFT code (216 atoms): 143 s on 32 vCPUs (Intel Xeon)."]}